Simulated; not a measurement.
{"series": "Core levels after a step on bare Al(111): W(CO)₆ loses one CO after another, the first as it arrives from the gas", "what_changes": "the number of ligands already lost", "about": "These values are gathered from the members' own records, and the series may have further members that aren't given here. A pair of members is compared in the methods that have both. The methods disagree on it if two put it in opposite orders, each by more than any stated margin, and it's otherwise too close to tell if one is within that margin. Signs are counted likewise. A percentage is null where the mean size is within the margin. Agreement between methods doesn't show that they're right.", "quantities": [{"quantity": "W 4f7/2 binding energy from the Fermi level, in eV", "methods_and_checks": ["Plane-wave PAW DFT in VASP 6.6.1, as the difference of total energies with and without a core hole, corrected on a surface for the hole's periodic images. Each functional takes the same structure, which r²SCAN+rVV10 in our DFT code relaxed, mostly from a learned potential's proposal. Each element's binding energies are tied to one measured line, so the functionals' agreement on their size shows little, and it's their changes between members that test them. The runs have a frozen core, and on our test molecules r²SCAN's 2p shifts of Al, Si, P and S were on average 6 to 7% larger than all-electron PySCF's, by up to 0.6 eV, and some metals' were off by as large a share or more. A small shift whose initial- and final-state parts nearly cancel can be off by a larger one. A member with unlike atoms of an element gives the sort that its note names. Unless the quantity names an element, that atom can be of another element from one member to the next, as the one that binds comes first. Outside metals each face has its own zero, its vacuum level, so a change of binding energy between faces includes that of their potentials, and spectra wouldn't show it as it stands. Members can differ in their site and coverage, and their own records have the known errors."], "members": [{"member": "0", "note": "4f7/2 of W in C5O5W, bonded to 5 C, and to 3 Al of the surface; its sort is unchecked against measurements", "r²SCAN": 31.73, "RPBE": 31.7, "PBEsol": 31.67}, {"member": "1", "note": "4f7/2 of W in C4O4W, bonded to 4 C, and to 4 Al of the surface; its sort is unchecked against measurements", "r²SCAN": 31.14, "RPBE": 31.14, "PBEsol": 31.11}], "agreement": {"margin": 0.1, "all methods": {"on_each_member's_sign": {"agree": 2, "disagree": 0}, "on_each_pair's_order": {"agree": 1, "disagree": 0}}, "RPBE against r²SCAN": {"on_each_member's_sign": {"agree": 2, "disagree": 0}, "on_each_pair's_order": {"agree": 1, "disagree": 0}, "mean_difference": -0.015, "mean_absolute_difference_as_percent_of_the_mean_size": 0.0, "mean_absolute_difference_in_changes_between_members_as_percent_of_their_mean_size": 5.1}, "PBEsol against r²SCAN": {"on_each_member's_sign": {"agree": 2, "disagree": 0}, "on_each_pair's_order": {"agree": 1, "disagree": 0}, "mean_difference": -0.045, "mean_absolute_difference_as_percent_of_the_mean_size": 0.1, "mean_absolute_difference_in_changes_between_members_as_percent_of_their_mean_size": 5.1}}}, {"quantity": "C 1s binding energy from the Fermi level, in eV", "methods_and_checks": ["Plane-wave PAW DFT in VASP 6.6.1, as the difference of total energies with and without a core hole, corrected on a surface for the hole's periodic images. Each functional takes the same structure, which r²SCAN+rVV10 in our DFT code relaxed, mostly from a learned potential's proposal. Each element's binding energies are tied to one measured line, so the functionals' agreement on their size shows little, and it's their changes between members that test them. The runs have a frozen core, and on our test molecules r²SCAN's 2p shifts of Al, Si, P and S were on average 6 to 7% larger than all-electron PySCF's, by up to 0.6 eV, and some metals' were off by as large a share or more. A small shift whose initial- and final-state parts nearly cancel can be off by a larger one. A member with unlike atoms of an element gives the sort that its note names. Unless the quantity names an element, that atom can be of another element from one member to the next, as the one that binds comes first. Outside metals each face has its own zero, its vacuum level, so a change of binding energy between faces includes that of their potentials, and spectra wouldn't show it as it stands. Members can differ in their site and coverage, and their own records have the known errors."], "members": [{"member": "0", "note": "1s of C in CO, bonded to O, and to Al of the surface; its sort is unchecked against measurements", "r²SCAN": 285.85, "RPBE": 285.63, "PBEsol": 285.85}, {"member": "1", "note": "1s of C in CO, bonded to O, and to Al of the surface; its sort is unchecked against measurements", "r²SCAN": 285.79, "RPBE": 285.59, "PBEsol": 285.81}], "agreement": {"margin": 0.1, "all methods": {"on_each_member's_sign": {"agree": 2, "disagree": 0}, "on_each_pair's_order": {"agree": 0, "disagree": 0, "too_close_to_tell": 1}}, "RPBE against r²SCAN": {"on_each_member's_sign": {"agree": 2, "disagree": 0}, "on_each_pair's_order": {"agree": 0, "disagree": 0, "too_close_to_tell": 1}, "mean_difference": -0.21, "mean_absolute_difference_as_percent_of_the_mean_size": 0.1, "mean_absolute_difference_in_changes_between_members_as_percent_of_their_mean_size": null}, "PBEsol against r²SCAN": {"on_each_member's_sign": {"agree": 2, "disagree": 0}, "on_each_pair's_order": {"agree": 0, "disagree": 0, "too_close_to_tell": 1}, "mean_difference": 0.01, "mean_absolute_difference_as_percent_of_the_mean_size": 0.0, "mean_absolute_difference_in_changes_between_members_as_percent_of_their_mean_size": null}}}, {"quantity": "O 1s binding energy from the Fermi level, in eV", "methods_and_checks": ["Plane-wave PAW DFT in VASP 6.6.1, as the difference of total energies with and without a core hole, corrected on a surface for the hole's periodic images. Each functional takes the same structure, which r²SCAN+rVV10 in our DFT code relaxed, mostly from a learned potential's proposal. Each element's binding energies are tied to one measured line, so the functionals' agreement on their size shows little, and it's their changes between members that test them. The runs have a frozen core, and on our test molecules r²SCAN's 2p shifts of Al, Si, P and S were on average 6 to 7% larger than all-electron PySCF's, by up to 0.6 eV, and some metals' were off by as large a share or more. A small shift whose initial- and final-state parts nearly cancel can be off by a larger one. A member with unlike atoms of an element gives the sort that its note names. Unless the quantity names an element, that atom can be of another element from one member to the next, as the one that binds comes first. Outside metals each face has its own zero, its vacuum level, so a change of binding energy between faces includes that of their potentials, and spectra wouldn't show it as it stands. Members can differ in their site and coverage, and their own records have the known errors."], "members": [{"member": "0", "note": "1s of O in C5O5W, bonded to C; its sort is unchecked against measurements", "r²SCAN": 532.71, "RPBE": 532.6, "PBEsol": 532.71}, {"member": "1", "note": "1s of O in C4O4W, bonded to C; its own record has a doubt; its sort is unchecked against measurements", "r²SCAN": 532.31, "RPBE": 532.25, "PBEsol": 532.35}], "agreement": {"margin": 0.1, "all methods": {"on_each_member's_sign": {"agree": 2, "disagree": 0}, "on_each_pair's_order": {"agree": 1, "disagree": 0}}, "RPBE against r²SCAN": {"on_each_member's_sign": {"agree": 2, "disagree": 0}, "on_each_pair's_order": {"agree": 1, "disagree": 0}, "mean_difference": -0.085, "mean_absolute_difference_as_percent_of_the_mean_size": 0.0, "mean_absolute_difference_in_changes_between_members_as_percent_of_their_mean_size": 12.5}, "PBEsol against r²SCAN": {"on_each_member's_sign": {"agree": 2, "disagree": 0}, "on_each_pair's_order": {"agree": 1, "disagree": 0}, "mean_difference": 0.02, "mean_absolute_difference_as_percent_of_the_mean_size": 0.0, "mean_absolute_difference_in_changes_between_members_as_percent_of_their_mean_size": 10.0}}}, {"quantity": "shift from the substrate's own line, of a surface atom that the species has changed, in eV", "methods_and_checks": ["Plane-wave PAW DFT in VASP 6.6.1, as the difference of total energies with and without a core hole, corrected on a surface for the hole's periodic images. Each functional takes the same structure, which r²SCAN+rVV10 in our DFT code relaxed, mostly from a learned potential's proposal. Each element's binding energies are tied to one measured line, so the functionals' agreement on their size shows little, and it's their changes between members that test them. The runs have a frozen core, and on our test molecules r²SCAN's 2p shifts of Al, Si, P and S were on average 6 to 7% larger than all-electron PySCF's, by up to 0.6 eV, and some metals' were off by as large a share or more. A small shift whose initial- and final-state parts nearly cancel can be off by a larger one. A member with unlike atoms of an element gives the sort that its note names. Unless the quantity names an element, that atom can be of another element from one member to the next, as the one that binds comes first. Outside metals each face has its own zero, its vacuum level, so a change of binding energy between faces includes that of their potentials, and spectra wouldn't show it as it stands. Members can differ in their site and coverage, and their own records have the known errors."], "members": [{"member": "0", "note": "2p3/2 of surface Al bonded to 9 Al, and to C of the species; its sort is unchecked against measurements", "r²SCAN": 0.28, "RPBE": 0.29, "PBEsol": 0.27}, {"member": "1", "note": "2p3/2 of surface Al bonded to 9 Al, and to C of the species; its sort is unchecked against measurements", "r²SCAN": 0.21, "RPBE": 0.22, "PBEsol": 0.21}], "agreement": {"margin": 0.1, "all methods": {"on_each_member's_sign": {"agree": 2, "disagree": 0}, "on_each_pair's_order": {"agree": 0, "disagree": 0, "too_close_to_tell": 1}}, "RPBE against r²SCAN": {"on_each_member's_sign": {"agree": 2, "disagree": 0}, "on_each_pair's_order": {"agree": 0, "disagree": 0, "too_close_to_tell": 1}, "mean_difference": 0.01, "mean_absolute_difference_as_percent_of_the_mean_size": 4.1, "mean_absolute_difference_in_changes_between_members_as_percent_of_their_mean_size": null}, "PBEsol against r²SCAN": {"on_each_member's_sign": {"agree": 2, "disagree": 0}, "on_each_pair's_order": {"agree": 0, "disagree": 0, "too_close_to_tell": 1}, "mean_difference": -0.005, "mean_absolute_difference_as_percent_of_the_mean_size": 2.0, "mean_absolute_difference_in_changes_between_members_as_percent_of_their_mean_size": null}}}]}